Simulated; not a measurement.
{"formula": "YMnS3", "space_group": "Pnma", "property": "band gap", "method": {"name": "HSE06, without phonons or spin–orbit coupling", "program": "dft", "known_error": "In our tests on 44 magnetic insulators of 3d metals, HSE06 missed the measured gap, mostly an edge of absorption, by 0.7 eV on average, and was usually too wide."}, "notes": ["The least direct gap is taken within one spin.", "HSE06's band edges were sought on its k-mesh, at points where the ground state's bands lie at or near their edges, and where its own levels pointed to a narrower gap. So a place that symmetry doesn't fix is usually taken from those bands, and is only rough.", "HSE06 can hold up moments and open a false gap in a compound that is really a metal, as many with one d electron or a mixed valence are.", "Coordinates of k are in the reciprocal axes of the conventional cell.", "The remaining notes are on the crystal's structure and ground state.", "r²SCAN can give a metal moments that are too large, or that the real one lacks, and can choose the wrong order."], "caution": "The crystal's structure or ground state is in some doubt; see the notes after the results.", "structure": {"cell": {"a": 7.06, "b": 8.928, "c": 6.213}, "sites": [["Y", "4c", 0.1117, 0.25, 0.4582], ["Mn", "4a", 0, 0, 0], ["S", "4c", 0.4681, 0.25, 0.6303], ["S", "8d", 0.1735, 0.5576, 0.6848]], "relaxed_in": "r²SCAN", "starting_structure": "a calculated one from the Alexandria database"}, "values": {"band_gap_eV": 0.41, "gap_type": "indirect, but nearly direct", "valence_top_at": "near k = (0.14, 0, 0)", "conduction_bottom_at": "Γ", "least_direct_gap_eV": 0.44, "least_direct_gap_at": "Γ"}, "ground_state": {"method": "r²SCAN", "program": "dft", "energy_above_hull_meV_per_atom": 15, "band_gap_eV": 0.0, "magnetic_order": "ferromagnetic"}, "notes_on_the_results": {"notes": ["At their nearest, the two edges' k-points lie 0.13 Å⁻¹ apart.", "Both edges belong to the majority spin.", "The remaining notes are on the crystal's structure and ground state.", "The gap depends on the magnetic order: on the k-points of the final runs in r²SCAN, an order with opposed spins at +9.5 meV per Mn has a gap of about 0.3 eV, where the given order has none.", "The ground state's bands, in r²SCAN, touch or overlap only slightly, and that functional can close a real gap."]}, "run_times": {"this_property": ["HSE06 single point with band energies, 4 runs (20 atoms, 54 k-points, spin-polarised): from 2.0 min (bands at 8 k-points) to 3.0 min (bands at 5 k-points) on 16 vCPUs (AMD EPYC), summing to 9.7 min.", "PBEsol+U single point, 2 runs (20 atoms, 8 k-points, spin-polarised): 8 to 15 s each on 4 vCPUs.", "PBEsol+U search for the lowest filling of the orbitals (20 atoms, 8 k-points, spin-polarised, light settings): 15 s on 4 vCPUs (Intel Xeon Platinum 8259CL).", "HSE06 single point with band energies (20 atoms, 54 k-points, bands at 8 k-points, spin-polarised): 8.1 min on 32 vCPUs (AMD EPYC).", "Together these used 6.9 vCPU-hours."]}}